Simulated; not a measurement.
{"formula": "Pb5Zr4TiO15", "space_group": "Cm", "property": "dielectric response", "method": {"name": "r²SCAN perturbation theory, at 0 K", "program": "dft", "known_error": "In our tests of r²SCAN on salts of Pb or Bi, without spin–orbit coupling, the static permittivity was typically 17% from the measured one and up to 68% (12 crystals), and no electronic permittivity under 10 was compared with a measurement."}, "notes": ["r²SCAN can greatly overstate the polar distortion of a salt of Pb or Bi, and the frequencies and the static permittivity may then be well off.", "The indices and the reflectance, at normal incidence, hold well below the gap and above the vibrations, and the polarisability is by Clausius and Mossotti's relation. A single permittivity is a mean over directions, and the single index and the reflectance follow from the mean electronic permittivity. The principal indices are listed lowest first, and the birefringence is their spread.", "Tensors have x along a and y in the plane of a and b, and a Born tensor is that of the atom at its site's listed position, with a row for each direction of the field. An element's sites are numbered in the structure's order.", "The listed frequencies are harmonic, at Γ and transverse, with each degenerate set given once. Stability away from Γ wasn't calculated.", "The static permittivity is for a cell that keeps its shape, so it leaves out any part from a piezoelectric strain.", "The remaining notes are on the crystal's structure and ground state.", "In a wide-gap oxide of Ti, V, Nb, Ta, Mo or W, the gap in r²SCAN is typically 0 to 15% below the measured edge of absorption, by our tests.", "With spin–orbit coupling a gap in r²SCAN is usually too narrow, so it needn't be nearer the real one than the gap without."], "caution": "Some of these results are doubtful; see the notes after them.", "structure": {"cell": {"a": 5.959, "b": 5.865, "c": 20.567, "beta": 90.74}, "sites": [["Pb", "2a", 0, 0, 0], ["Pb", "2a", 0.0004, 0, 0.204], ["Pb", "2a", -0.0019, 0, 0.7963], ["Pb", "2a", -0.0017, 0, 0.408], ["Pb", "2a", 0.9945, 0, 0.5936], ["Zr", "2a", 0.4425, 0, 0.704], ["Zr", "2a", 0.4457, 0, 0.315], ["Zr", "2a", 0.4443, 0, 0.9077], ["Zr", "2a", 0.4455, 0, 0.1115], ["Ti", "2a", 0.468, 0, 0.5099], ["O", "2a", 0.3956, 0, 0.6049], ["O", "2a", 0.4003, 0, 0.0126], ["O", "2a", 0.4, 0, 0.421], ["O", "2a", 0.3993, 0, 0.8088], ["O", "2a", 0.402, 0, 0.2165], ["O", "4b", 0.1554, 0.2525, 0.5147], ["O", "4b", 0.1613, 0.2368, 0.7122], ["O", "4b", 0.1637, 0.2364, 0.1196], ["O", "4b", 0.1655, 0.2375, 0.3231], ["O", "4b", 0.1624, 0.2363, 0.9157]], "relaxed_in": "r²SCAN", "starting_structure": "a calculated one from the Materials Project"}, "values": {"static_permittivity": 48.6, "electronic_permittivity": 5.54, "ionic_permittivity": 43.1, "refractive_index": 2.35, "principal_refractive_indices": [2.299, 2.376, 2.385], "birefringence": 0.086, "reflectance_below_the_gap": 0.163, "electronic_polarisability_Å3_per_formula_unit": 51.7, "static_permittivity_tensor": [[29.8, 0, 16.3], [0, 62.1, 0], [16.3, 0, 53.9]], "electronic_permittivity_tensor": [[5.35, 0, 0.14], [0, 5.69, 0], [0.14, 0, 5.58]], "born_charges_e": [{"site": "Pb1", "mean": 3.35, "tensor": [[3.26, 0, 0.03], [0, 3.3, 0], [-0.01, 0, 3.5]]}, {"site": "Pb2", "mean": 3.36, "tensor": [[3.27, 0, 0.02], [0, 3.31, 0], [-0.01, 0, 3.5]]}, {"site": "Pb3", "mean": 3.35, "tensor": [[3.27, 0, 0.04], [0, 3.31, 0], [-0.01, 0, 3.48]]}, {"site": "Pb4", "mean": 3.38, "tensor": [[3.31, 0, -0.15], [0, 3.45, 0], [0.07, 0, 3.4]]}, {"site": "Pb5", "mean": 3.39, "tensor": [[3.36, 0, 0.21], [0, 3.61, 0], [0.07, 0, 3.19]]}, {"site": "Zr1", "mean": 5.81, "tensor": [[5.61, 0, 0.19], [0, 5.98, 0], [0.25, 0, 5.83]]}, {"site": "Zr2", "mean": 5.81, "tensor": [[5.64, 0, 0.37], [0, 5.98, 0], [0.23, 0, 5.8]]}, {"site": "Zr3", "mean": 5.77, "tensor": [[5.58, 0, 0.26], [0, 5.93, 0], [0.24, 0, 5.81]]}, {"site": "Zr4", "mean": 5.77, "tensor": [[5.58, 0, 0.27], [0, 5.93, 0], [0.24, 0, 5.81]]}, {"site": "Ti", "mean": 5.14, "tensor": [[4.16, 0, 0.34], [0, 5.99, 0], [0.53, 0, 5.26]]}, {"site": "O1", "mean": -3.01, "tensor": [[-2.54, 0, -0.03], [0, -1.93, 0], [-0.11, 0, -4.56]]}, {"site": "O2", "mean": -3.05, "tensor": [[-2.56, 0, -0.29], [0, -2.02, 0], [-0.3, 0, -4.56]]}, {"site": "O3", "mean": -2.94, "tensor": [[-2.48, 0, -0.61], [0, -1.81, 0], [-0.58, 0, -4.51]]}, {"site": "O4", "mean": -3.05, "tensor": [[-2.55, 0, -0.27], [0, -2.02, 0], [-0.3, 0, -4.57]]}, {"site": "O5", "mean": -3.04, "tensor": [[-2.54, 0, -0.31], [0, -2.02, 0], [-0.29, 0, -4.56]]}, {"site": "O6", "mean": -2.85, "tensor": [[-2.54, 0.87, -0.02], [1.14, -4.06, 0.4], [-0.13, 0.42, -1.95]]}, {"site": "O7", "mean": -3.04, "tensor": [[-3.16, 1.15, -0.01], [1.12, -3.62, 0.34], [0.04, 0.33, -2.35]]}, {"site": "O8", "mean": -3.04, "tensor": [[-3.15, 1.17, 0], [1.14, -3.6, 0.34], [0.03, 0.33, -2.37]]}, {"site": "O9", "mean": -3.05, "tensor": [[-3.19, 1.17, 0.01], [1.14, -3.61, 0.32], [0.01, 0.3, -2.35]]}, {"site": "O10", "mean": -3.04, "tensor": [[-3.14, 1.17, 0], [1.14, -3.6, 0.35], [0.04, 0.33, -2.37]]}], "infrared_active_frequencies_cm-1": [32, 34, 34, 40, 44, 45, 67, 68, 69, 70, 84, 86, 86, 92, 97, 99, 121, 124, 126, 128, 132, 141, 153, 173, 177, 180, 183, 185, 191, 213, 216, 218, 221, 227, 235, 235, 242, 244, 248, 251, 269, 272, 276, 287, 289, 292, 292, 300, 312, 317, 320, 322, 341, 406, 413, 427, 458, 489, 497, 501, 503, 507, 509, 543, 548, 551, 562, 595, 688, 695, 706, 736], "permittivity_that_each_adds": [0.13, 0.01, 0.01, 0.0, 0.02, 0.01, 0.0, 0.01, 0.06, 0.15, 11.5, 0.05, 12.3, 0.44, 0.07, 0.0, 0.0, 0.0, 0.02, 0.0, 0.41, 0.22, 0.57, 0.13, 0.02, 0.08, 0.0, 0.0, 0.47, 0.76, 4.17, 2.89, 0.03, 0.12, 0.08, 0.29, 0.38, 0.05, 0.04, 0.71, 2.83, 0.44, 0.03, 0.08, 0.3, 0.0, 0.01, 0.01, 0.01, 0.39, 0.01, 0.03, 0.55, 0.01, 0.0, 0.0, 0.01, 0.02, 0.04, 0.18, 0.0, 0.67, 0.77, 0.02, 0.01, 0.0, 0.28, 0.08, 0.0, 0.0, 0.0, 0.01], "other_optical_frequencies_cm-1": [], "highest_polar_longitudinal_frequency_cm-1": 741}, "measured": ["Measured on Pb(Zr0.8Ti0.2)O3 (alloy): static permittivity 98 (single-layer film, approximate).", "Measured on PbZr0.8Ti0.2O3 (alloy): static permittivity 481 (film, at 1 kHz, random orientation)."], "ground_state": {"method": "r²SCAN", "program": "dft", "energy_above_hull_meV_per_atom": 34, "magnetic_order": "none"}, "notes_on_the_results": {"notes": ["The k-mesh may be coarse for the vibrations. It wasn't refined further, since a small error in their forces would change the static permittivity by under 4%.", "Of the 43.1 that the ions add to the mean permittivity, 12.3 comes from the vibration at 86 cm⁻¹ (kinetic energy 41% O, 36% Pb and 20% Zr), 11.5 from that at 84 cm⁻¹ (41% Pb, 38% O and 18% Zr) and 4.17 from that at 216 cm⁻¹ (48% O and 48% Zr). The lowest vibration that adds 0.1 or more is at 32 cm⁻¹ (85% Pb and 10% Zr), and adds 0.13. The polar vibrations' mean frequency, weighted by what each adds and taken over inverse squares, is 105 cm⁻¹.", "The lowest optical vibration's kinetic energy is 85% Pb and 10% Zr, and the highest one's 89% O and 10% Ti."]}, "run_times": {"this_property": ["r²SCAN DFPT Γ-point phonons, permittivity and Born charges with their ground state (25 atoms, 32 k-points, further k-points of its own for the field's response): 6.8 min on 4 vCPUs (Intel Xeon 6975P-C)."]}}